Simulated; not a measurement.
{"formula": "SrGa2O4", "space_group": "P2_1", "property": "spontaneous polarisation and its reversal", "method": {"name": "r²SCAN, by the Berry phase along a path from a relaxed non-polar structure, at 0 K", "program": "The DFT code, with our own scripts for that structure, the path, the branch and the barrier", "known_error": "In our tests on 22 ferroelectric phases, the polarisation at 0 K was typically 28% from the one measured at finite temperature and usually too high, by half or more in all five with barriers under 5 meV per atom. At worst it was 6.6 times the measured one in SrBi₂Ta₂O₉ and 3.5 times in Sn₂P₂S₆, or 1.9 and 2.3 times other published values, which we took up only after seeing those misses. No measurement tests the barrier or the field."}, "notes": ["The polarisation is the change from the reference, a non-polar structure halfway to the reversed crystal, on the one branch that the Berry phase follows over 7 points of a path from there to the crystal, which are interpolated and not relaxed. It is the charge that this route carries, and one that moves other atoms, or turns whole molecules, can give another size or the opposite sign.", "The reference was relaxed with its symmetry held, and is given with its own axes, origin and order of sites.", "The ideal field comes from the path's steepest slope of the energy against the polarisation, with the whole crystal turning over at once. Real crystals switch at far lower fields, by moving the walls between domains, if they don't break down first.", "Of six far references that were found, DFT was given only the two that a learned potential, PET-OMat, chose after relaxing each itself. No value here is the potential's.", "References were sought only in the crystal's primitive cell. An antipolar order that needs a larger cell wasn't tried, and could lie far lower, even below the crystal.", "The remaining notes are on the crystal's structure and ground state.", "The gap in r²SCAN is typically 20 to 30% too narrow, by our tests."], "caution": "Some of these results are doubtful; see the notes after them.", "structure": {"cell": {"a": 5.316, "b": 8.984, "c": 8.496, "beta": 93.77}, "sites": [["Sr", "2a", 0.1964, 0, 0.0361], ["Sr", "2a", 0.2459, 0.008, 0.49], ["Ga", "2a", 0.1927, 0.6756, 0.3242], ["Ga", "2a", 0.2239, 0.6726, 0.7159], ["Ga", "2a", 0.2694, 0.3449, 0.2024], ["Ga", "2a", 0.2942, 0.333, 0.8094], ["O", "2a", 0.0627, 0.7931, 0.852], ["O", "2a", 0.0894, 0.4841, 0.7298], ["O", "2a", 0.0961, 0.7361, 0.5201], ["O", "2a", 0.1165, 0.1568, 0.7898], ["O", "2a", 0.3419, 0.4925, 0.3469], ["O", "2a", 0.3694, 0.4075, 0.0103], ["O", "2a", 0.3944, 0.8293, 0.2699], ["O", "2a", 0.4293, 0.1685, 0.2643]], "relaxed_in": "r²SCAN", "starting_structure": "a guess, made by putting other elements into another crystal's structure, and relaxing or resizing it with learned potentials"}, "values": {"spontaneous_polarisation_μC_per_cm2": 3.2, "switching_barrier_upper_bound_meV_per_atom": 20.3, "polar_well_depth_upper_bound_meV_per_atom": 10.6, "ideal_switching_field_upper_bound_MV_per_cm": 194, "its_components_along_the_axes_μC_per_cm2": {"b": -3.2}, "quanta_between_branches_μC_per_cm2": {"b": 35.6}, "shifts_along_the_polarisation_Å": {"Sr1": 0.14, "Sr2": -0.06, "Ga1": 0.02, "Ga2": 0.06, "Ga3": -0.06, "Ga4": 0.05, "O1": 0.49, "O2": 0.23, "O3": -0.39, "O4": 0.32, "O5": 0.14, "O6": -0.75, "O7": -0.04, "O8": 0.01}, "reference_band_gap_eV": 3.68, "reference_energy_above_the_crystal_meV_per_atom": 10.6, "reference_structure": {"space_group": "P2_12_12_1", "cell": {"a": 5.285, "b": 8.471, "c": 9.014}, "sites": [["Sr", "4a", 0.0044, 0.0053, 0.2574], ["Ga", "4a", 0.0142, 0.6937, 0.9198], ["Ga", "4a", 0.042, 0.797, 0.5794], ["O", "4a", 0.1532, 0.0033, 0.5655], ["O", "4a", 0.1952, 0.7153, 0.4111], ["O", "4a", 0.1992, 0.7246, 0.7492], ["O", "4a", 0.246, 0.3342, 0.5659]]}}, "ground_state": {"method": "r²SCAN", "program": "dft", "energy_above_hull_meV_per_atom": 7, "magnetic_order": "none"}, "notes_on_the_results": {"notes": ["The shifts of the crystal's sites run from the reference to the crystal, and are measured from the mean of the O atoms. The largest shift in any direction is 0.87 Å, of O.", "The path has a hump, 46% of the way from the crystal to the reference. It may be far smaller or absent on a better path, and another route could be easier. Without the hump, the barrier would be the reference's own height.", "The path has a gap at every point that was calculated.", "Another reference, in space group P2_1/m, lies 113 meV per atom above the crystal. Its unrelaxed path's barrier is 221 meV per atom. By that route the polarisation would be 32.3 μC/cm² along +b, since other atoms end in other places, and so more or less charge is carried across the crystal.", "Another reference, in space group P-1, lies 107 meV per atom above the crystal. Its unrelaxed path's barrier is 323 meV per atom. By that route the polarisation would be 38.8 μC/cm² along −b, since other atoms end in other places, and so more or less charge is carried across the crystal.", "The search went on to far references, which take a large shear, or a shift of over 1.2 Å for some atom or 0.56 Å as a root mean square. Their paths' values are printed only for comparison, since a real crystal may well not switch by so long a route.", "A far one, in space group P-1, lies 161 meV per atom above the crystal. Its unrelaxed path's barrier is 327 meV per atom, and it carries 3.2 μC/cm².", "A far one, in space group P-1, lies 57.7 meV per atom above the crystal. Its unrelaxed path's barrier is 529 meV per atom, and it carries 3.2 μC/cm².", "The remaining notes are on the crystal's structure and ground state.", "The crystal lies 7 meV per atom above another structure of this formula, one from the Materials Project in space group P2_1/c."]}, "run_times": {"this_property": ["r²SCAN relaxation, 7 runs (28 atoms): from 17 s (32 k-points, 2 steps) to 33 s (24 k-points, 12 steps) on 16 vCPUs (Intel Xeon), summing to 2.7 min.", "r²SCAN single point, 5 runs (28 atoms): from 17 s to 29 s (both of those: 90 k-points) on 16 vCPUs (Intel Xeon), summing to 1.8 min.", "r²SCAN single point with band energies, 10 runs (28 atoms): from 11 s (24 k-points, bands at 7 k-points) to 46 s (32 k-points, bands at 107 k-points) on 16 vCPUs (Intel Xeon), summing to 4.2 min.", "r²SCAN single point with band energies (28 atoms, 24 k-points, bands at 4 k-points): 17 s on 4 vCPUs (Intel Xeon).", "r²SCAN single point with Berry-phase polarisation, 13 runs (28 atoms, 45 k-points): 22 to 73 s each on 4 vCPUs (Intel Xeon), summing to 9.8 min.", "r²SCAN single point with Berry-phase polarisation, 28 runs (28 atoms): from 11 s to 52 s (both of those: 60 k-points) on 16 vCPUs, summing to 13 min.", "The learned potential PET-OMat, screening of polarisation-switching paths (28 atoms, 6 paths): 47 s on 4 vCPUs (AMD EPYC).", "Together these used 6.5 vCPU-hours."]}}